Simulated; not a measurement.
{"what": "Modifying a surface, as before an etch: added Br, on bare NbN(100)", "coverage": "8 Br atoms in the cell, which is 10.3 per nm², or 1 for each (1×1) cell of the unreconstructed face", "series": "The coverage changes, through 1, 2, 4, 6, 8 and 12 in the cell.", "method": "Plane-wave PAW DFT in our DFT code, with a smooth cutoff centred on 570 eV, a shifted 4×4 mesh, a dipole correction, and Gaussian smearing of 0.2 eV, extrapolated to zero. Slabs and gases were relaxed in r²SCAN+rVV10. RPBE and rev-vdW-DF2 are single points on the r²SCAN+rVV10 structures and lattice, and of those only rev-vdW-DF2 has dispersion. The cell keeps the untreated lattice, so a modified layer can be strained. Energies have no zero-point, thermal or spin–orbit terms, and none is a barrier. Each slab's energy had a search for lower electronic states, spin-polarised ones included. Each gas is the lowest of a few shapes, in each functional's own lowest spin, which needn't be the measured ground state.", "starting_surface": "Nb₃₂N₃₂, over 77.5 Å². The slab was cut from the bulk crystal, with 4 atomic layers. The lowest 2 are held at the bulk's places.", "search": "Basin hopping with short anneals, on the learned potentials PET-MAD-XS and PET-MAD-S (1.6), which have no spin, tried 12,871 structures, with the added atoms on the surface, in its bonds and beneath it. From the lowest, 400 more were tried on another learned potential. The lowest structures on like materials, at a neighbouring coverage (after a further search) and with other added elements were also tried here, first on a learned potential. The surface's own atoms could move, but none was added or lost. A structure didn't count if a molecule had come off, if two like added atoms had bonded, if one lay among the held atoms, or if it stood over 6 Å above the starting top. DFT calculated 20 of them and relaxed 6, with PET-MAD-S choosing the optimiser's steps. DFT ranked them without spin, apart from the few that had a search for lower states, and then tried 16 of the others again with spin. The lowest in this cell needn't be the real surface's form, nor one that it can reach.", "known_errors": "This surface's values haven't been checked against measurements. On elemental metals, r²SCAN+rVV10 overbound 14 measured adatoms by a mean 12% of their bonds (0.41 eV), and RPBE erred by 5%. Against nine measured enthalpies of reactions among main-group gases, the bare electronic energies were off by a mean 2% (0.16 eV) in r²SCAN+rVV10, 8% in RPBE, 5% in rev-vdW-DF2 and 2% in HSE06. Against four of tungsten's fluorides, which also lack spin–orbit coupling, r²SCAN+rVV10 overbound by a mean 7% (0.9 eV). Removal energies haven't been checked against measurements, and aren't etch rates. They can jump by several eV between coverages, with how well the hole heals. Of about 1,600 whose remaining atoms another calculation also reached, a fifth were over 10% lower with the rest in its lowest known form. RPBE's removal energies can be far below the others'. In one test each on Si, TiN and HfO₂, relaxing the slabs in RPBE at its own volume raised them by 1, 5 and 19% (up to 0.65 eV), which closed under a fifth of that difference. A second search, twice as hard and from another seed, ended over 0.05 eV a cell above or below the first in 3 of 78 plain overlayers, and in 33 of 76 rebuilt layers. Those 33 differed by a median 3% of the mean reaction energy (0.04 eV), and four by over 10%. On the same structures and one k-point, VASP differed from our DFT code by a mean 0.7% in both 173 reaction energies (0.01 eV) and 100 removal energies (0.03 eV). Lower structures can still have been missed. A rebuilt layer's shift of levels depends on the structure that its search ended in, which all the methods share. In 76 such layers a second search moved it by a mean 22% (0.24 eV) in r²SCAN+rVV10, and by up to 2 eV, with a change of sign. It moved 78 plain overlayers' shifts by a mean 4%, and seven of those by 0.05 to 0.5 eV.", "doubts": ["Some of these results are doubtful; see the notes after them."], "lowest_structure_in_r²SCAN+rVV10": "Back bonds broken in the cell: 5. Added atoms that lie beneath a neighbour: 0. Atoms other than H, N, O, S and halogens that lie over 1.2 Å from the starting places that they best match: 1 Nb (up to 5.4 Å; 1 lifted by over 1.5 Å, and at most 2.5). New bonds among the surface's own atoms: 1 Nb–N.", "reaction_energies_eV (negative is downhill)": [{"reaction": "1/2 Br₂(g) → Br(surface)", "mean_from_the_starting_surface": {"r²SCAN+rVV10": -1.8, "RPBE": -1.07, "rev-vdW-DF2": -1.58}, "methods_on_its_sign": "they agree", "mean_from_6_to_8_in_the_cell": {"r²SCAN+rVV10": -1.03, "RPBE": -0.41, "rev-vdW-DF2": -0.77}}, {"reaction": "Br(g) → Br(surface)", "mean_from_the_starting_surface": {"r²SCAN+rVV10": -2.97, "RPBE": -2.19, "rev-vdW-DF2": -2.82}, "methods_on_its_sign": "they agree"}, {"reaction": "HBr(g) → Br(surface) + 1/2 H₂(g)", "mean_from_the_starting_surface": {"r²SCAN+rVV10": -1.28, "RPBE": -0.6, "rev-vdW-DF2": -1.14}, "methods_on_its_sign": "they agree"}], "taking_off_an_atom": {"about": "The energy to take one atom of the surface into the gas, alone or with ligands from within 5 Å. PET-MAD-S ranked up to 12 unlike atoms that have enough within that reach, mostly with only their own and the nearest others, and DFT relaxed what the easiest of those left behind. That had no further search, so each value is an upper bound on its reaction's energy in this cell. A lone atom was taken from a modified site. Bonds and moves are net changes, since a like atom can drop into the hole. Only these products were tried.", "from_this_surface": [{"leaves_as": "NbBr(g)", "its_unpaired_electrons_in_r²SCAN+rVV10": 4, "energy_eV": {"r²SCAN+rVV10": 6.87, "RPBE": 5.01, "rev-vdW-DF2": 7.42}, "methods_on_the_sign": "they agree", "bonds_cut": {"Nb–N": 5}, "its_ligands": "It had 1 of its 1 ligand already.", "atoms_tried": 8, "largest_move_of_the_rest_Å": 0.45}, {"leaves_as": "NbBr₅(g)", "its_unpaired_electrons_in_r²SCAN+rVV10": 0, "energy_eV": {"r²SCAN+rVV10": 2.95, "RPBE": -0.5, "rev-vdW-DF2": 2.73}, "methods_on_the_sign": "they disagree, though the two with dispersion agree", "bonds_cut": {"Nb–N": 1, "Nb–Br": 4}, "its_ligands": "It had 5 of its 5 ligands already.", "atoms_tried": 8, "largest_move_of_the_rest_Å": 0.74, "with_the_rest_in_its_lowest_known_form": {"about": "Another calculation reached a lower structure of the remaining atoms, by taking NbBr off the surface with added Br (4 in the cell). Getting there from this one may take several hops, which weren't calculated.", "energy_eV": {"r²SCAN+rVV10": 2.59, "RPBE": -0.85, "rev-vdW-DF2": 2.42}}}], "from_the_starting_surface": [{"leaves_as": "Nb(g)", "its_unpaired_electrons_in_r²SCAN+rVV10": 5, "energy_eV": {"r²SCAN+rVV10": 8.64, "RPBE": 7.92, "rev-vdW-DF2": 9.38}, "methods_on_the_sign": "they agree", "bonds_cut": {"Nb–N": 5}, "atoms_tried": 1, "largest_move_of_the_rest_Å": 0.2}]}, "the_modified_layer": {"about": "All in r²SCAN+rVV10, as means over each group. For the surface's own atoms, two numbers are the values before and after the modification. Bonds are judged by distance. A back bond joins two of the starting surface's atoms, other than H and terminal groups, and counts as broken once it's 25% longer or another atom has gone into it. ICOHP (more negative for a stronger covalent bond, and not a bond energy) and the bond order ICOBI come from our DFT code's own, still provisional projection, and compare only between bonds of the same elements. Bader's charges are left out where their basins are in doubt. Löwdin's depend on the projection, and show only trends.", "added_atoms": [{"atoms": "4 Br, bonded to 2 Nb", "height_over_those_Å": 1.42, "Bader_charge_e": -0.46, "Löwdin_charge_e": -0.05, "Br–Nb": {"length_Å": 2.586, "range_Å": [2.47, 2.64], "ICOHP_eV": -3.21, "ICOBI": 0.58}}, {"atoms": "4 Br, bonded to 1 Nb", "height_over_those_Å": 2.5, "Bader_charge_e": -0.45, "Löwdin_charge_e": -0.22, "Br–Nb": {"length_Å": 2.518, "range_Å": [2.46, 2.55], "ICOHP_eV": -4.21, "ICOBI": 0.83}}], "lowest_and_highest_added_atom_over_the_starting_top_Å": [2.34, 4.74], "mean_distance_to_the_nearest_like_added_atom_Å": {"Br": 3.15}, "the_surface's_atoms": [{"atoms": "7 Nb, bonded to 1 Br of the added atoms", "rise_Å": 0.17, "Bader_charge_e": [1.81, 1.97], "change_of_Löwdin_charge_e": 0.03, "back_bonds_an_atom": {"before": 5.0, "kept": 5.0}, "kept_back_bonds": {"to": "N", "length_Å": [2.19, 2.207], "ICOHP_eV": [-3.76, -3.63], "ICOBI": [0.57, 0.527]}}, {"atoms": "1 lifted Nb, bonded to 5 Br of the added atoms", "rise_Å": 2.5, "Bader_charge_e": [1.81, 1.93], "change_of_Löwdin_charge_e": -0.11, "back_bonds_an_atom": {"before": 5.0, "kept": 0.0, "broken": 5.0, "new": {"N": 1.0}}}], "broken_back_bonds_in_the_cell": 5}, "levels_eV": {"work_function_before_and_after": {"r²SCAN+rVV10": [3.18, 5.83], "RPBE": [3.0, 5.54], "rev-vdW-DF2": [3.56, 5.81]}, "its_change": {"r²SCAN+rVV10": 2.65, "RPBE": 2.54, "rev-vdW-DF2": 2.26}}, "other_structures": {"others_that_r²SCAN+rVV10_relaxed_to_within_0.01_to_0.2_eV_a_cell": 1, "some_with_other_sites_or_bonds (which needn't be the next lowest)": [{"r²SCAN+rVV10_energy_above_this_one_eV_a_cell": 1.15, "added_atoms": "4 Br bonded to 1 Nb; 4 Br bonded to 2 Nb. Broken bonds of the surface's own: 0."}]}, "structure": {"about": "Relaxed in r²SCAN+rVV10, in Cartesian Å, and without its 32 deepest atoms.", "cell": [[8.805, 0.0, 0.0], [0.0, 8.805, 0.0], [0.0, 0.0, 26.0]], "added": ["Br 4.37 2.27 13.50", "Br 4.36 4.86 11.23", "Br 6.94 2.66 11.20", "Br 4.44 8.62 11.19", "Br 7.06 6.24 11.16", "Br 8.78 0.07 11.16", "Br 1.85 2.60 11.16", "Br 1.72 6.27 11.10"], "others": ["Nb 4.40 2.41 10.95", "N 4.40 2.17 8.85", "Nb 8.77 0.01 8.70", "Nb 4.37 4.45 8.69", "Nb 6.82 6.49 8.67", "N 6.63 8.78 8.67", "N 2.18 0.01 8.63", "Nb 1.99 6.63 8.59", "N 8.79 6.61 8.59", "Nb 6.74 2.39 8.58", "N 6.56 4.44 8.58", "Nb 2.02 2.21 8.56", "N 4.42 6.57 8.56", "Nb 4.53 8.63 8.55", "N 8.79 2.19 8.54", "N 2.32 4.40 8.47", "Nb 4.50 2.26 6.76", "Nb 6.44 8.73 6.52", "Nb 6.67 4.30 6.50", "Nb 2.07 8.70 6.47", "N 8.68 0.08 6.47", "Nb 2.07 4.33 6.46", "Nb 4.51 6.77 6.46", "Nb 0.06 2.31 6.46", "N 6.68 6.53 6.45", "N 4.42 4.43 6.44", "Nb 0.13 6.70 6.44", "N 8.78 4.49 6.41", "N 2.33 6.51 6.40", "N 2.30 2.15 6.40", "N 4.26 0.14 6.38", "N 6.66 2.10 6.37"]}, "notes_on_the_results": {"doubts": ["In r²SCAN+rVV10 the work function of the slab's held back has moved by -0.28 eV (8%), so the slab is thin for this layer."]}, "run_times": ["r²SCAN+rVV10 relaxation of the starting surface in our DFT code, with other functionals' single points (64 atoms): 2,398 s on 16 vCPUs (Intel Xeon).", "r²SCAN+rVV10 relaxations of a gas in our DFT code, with other functionals' single points, 7 runs (1 to 6 atoms): 29 to 4,189 s each on 8 vCPUs (AMD EPYC, AMD EPYC 9755).", "relaxations with the treatment undone, on the learned potential PET-MAD-S (1.6): 32 s on 32 vCPUs (AMD EPYC 9755).", "r²SCAN+rVV10 relaxations of the surfaces that products leave behind, in our DFT code, with other functionals' single points, 2 runs (63 to 70 atoms): 1,122 to 2,732 s each on 32 vCPUs (Intel Xeon 6975P-C).", "basin hopping on the learned potentials PET-MAD-XS and PET-MAD-S (1.6), 3 runs (72 atoms): 664 to 1,208 s each on 16 vCPUs (AMD EPYC, Intel Xeon).", "random changes to structures, with no calculation, 2 runs: 7 to 9 s each on 4 vCPUs (AMD EPYC).", "relaxations with a learned potential, and not DFT, 4 runs (72 atoms): 2 to 23 s each on one shared H100.", "r²SCAN+rVV10 relaxations of a coverage's candidates in our DFT code, with other functionals' single points, 2 runs (72 atoms): 3,871 to 4,219 s each on 32 vCPUs (AMD EPYC 9755, Intel Xeon 6975P-C).", "a look for atoms to remove, on the learned potential PET-MAD-S (1.6): 25 s on 32 vCPUs (AMD EPYC 9755)."]}